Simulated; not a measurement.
{"property": "capture of carriers at a defect's level", "host": "monoclinic HfO₂", "formula": "HfO2", "space_group": "P2_1/c", "defect": "Sn on a site of Hf next to an interstitial O", "symbol": "Sn_Hf–O_i", "level": "(+2/+1)", "series": ["Capture at the levels of Sn_Hf–O_i in monoclinic HfO₂", "Capture at the (+2/+1) level of Sn_Hf in monoclinic HfO₂, alone and with a neighbouring defect", "Capture at the (+2/+1) level of O_i in monoclinic HfO₂, alone and with a neighbouring defect"], "method": "Every value is calculated by DFT, and not measured, in our plane-wave PAW DFT code. Each is under its method's name: the screened hybrid HSE06; DD-r²SCAN, which is r²SCAN with a share of 1/ε∞ = 0.22 of unscreened exact exchange; the middle-range hybrid HISS; or plain r²SCAN, whose gap is too narrow. The cell has 144 sites, on r²SCAN's lattice, with one mean-value k-point and smooth cutoffs centred on 510 eV (HSE06 and HISS) and 540 eV (DD-r²SCAN and r²SCAN). Each charge's start came from a search of many sites, shapes and spins in r²SCAN and HSE06, on an earlier build. HSE06 relaxed those starts. To find two states that a downhill path joins, one charge's structure is then given the other charge and relaxed. Each method relaxed both states at those spins, and followed each along the line through the minima, with closed shells kept unpolarised. Lower electronic states were searched for at both minima's structures, and not at the other points. The points take a looser SCF tolerance than the default, which moved a test's energy by under 0.2 meV. Where the carrier leaves its orbital on the defect, the difference of the two curves is extended as a straight line. Levels have Kumagai and Oba's correction (Phys. Rev. B 89, 195205), and count from that method's own band edges. The ions beyond the cell are added, as a second vibration that a point charge displaces, to the relaxation energies, Huang–Rhys factors, light, barriers and cross-sections. Cross-sections follow Alkauskas, Yan and Van de Walle (Phys. Rev. B 90, 075202), on each method's anharmonic curves. All take HSE06's electron–phonon coupling with the bands within 26 meV of the edge, uncorrected for the cell's charge, and a point charge's Sommerfeld factor at HSE06's harmonic mean mass. That analysis is by our own code. There is no spin–orbit coupling, dispersion term, vibrational entropy or narrowing of the gap by vibrations.", "lab_check": {"result": "This kind missed most of the marks that were set before it was compared with measurements. Only its levels passed. The figures are HSE06's, mostly for Si, Ge and GaN, and no gate oxide or silicon nitride was checked.", "levels": "Passed in HSE06 and DD-r²SCAN, and missed in the other two. 55 of 57 were found, and missed by 0.13 eV on average (10% of the gap), and by up to 0.67. DD-r²SCAN's missed by 0.13, HISS's by 0.18 and r²SCAN's by 0.28. Differences within a host missed by 0.14 eV, which is 90% of their mean size, though those over 0.2 eV had the right sign in 93% of pairs. The only three in oxides (Ga₂O₃ and ZnO) were all about 0.4 eV too shallow (34 to 71% of their depth). HSE06's gaps of GaN and AlN are 8% too narrow, and the other hybrids' 5 to 16% too wide. Oxides' gaps may be further off.", "relaxation_energies": "Missed. 20 were too large by 0.17 eV on average (53% of the measured mean), as an offset and not a factor, and the other hybrids' were larger still. In GaN about 0.07 eV of that comes from how the measured ones are defined. Changes within a host were good to 28%, and those over 0.1 eV had the right sign in 96% of pairs. Ten phonon energies were 37% too low, largely as they leave out the ions beyond the cell.", "light": "Missed. All 16 energies were too low, by 0.45 eV on average (17%; DD-r²SCAN's missed by 12% and HISS's by 11%) and by up to 1.3 in ZnO, though changes over 0.2 eV within a host all had the right sign. Ten widths in GaN were within 11% on average, but their order was unreliable.", "cross_sections": "Missed badly. 30 of 44 got a value. The 16 that release under three times their relaxation energy were off by a median factor of 10, and by up to 10⁵. The other 14 were off by a median factor of about 6,000, and by up to 10¹⁰ or more, nearly all too low, as were all 7 at attractive centres.", "barriers": "Missed. The cross-sections' own had a value for only 11, which missed by 0.02 eV on average, or as much as their size. Of the 16 classical barriers on the curves, 8 were under 0.1 eV, and the rest were 0.12 to 2.3 eV. So a high barrier or a small cross-section here doesn't show that the real capture is slow."}, "known_error": "A random sample, of 69 levels of 25 defects, was repeated in HSE06 in a cell about twice as large, at one k-point. In gaps over 2 eV the levels moved by 0.3% of the gap on average, the relaxation energies by 1.5% of their mean and the barriers by 5% of theirs. In narrower gaps those were 1.3%, 7% and 27%, the last mostly in a few cases. Cross-sections typically moved under twofold, but at worst by over 10⁵ (in Ge). By the later, fuller set of those repeats, about one in nine distances between the minima, and one in seven Huang–Rhys factors, moved by 10% or more. Searching 26 crossings in all coordinates changed their barriers by about 20% of their mean, and lowered 5 by over 0.1 eV. In a small cell, VASP's HSE06 repeated 172 sums of the two relaxation energies to 0.3% of their mean in the wider gaps, and to 0.5% in the narrower. In one more it ended in another electronic state, and was 55% higher. A barrier that rests on an extended curve is rough. Searching 61 defects again, with three times the random moves, found a lower state at 7 of their 183 stable charges (4%).", "definitions": "Q is the mass-weighted distance along the straight line from the higher charge's minimum (x = 0) to the lower's (x = 1). A charge's relaxation energy is its energy at the other's structure above its own minimum. Its phonon energy is from the cell's curvature along Q about that minimum, and its Huang–Rhys factor counts the phonons in its relaxation. A barrier on the curves is the least classical energy at which the two states meet, with the carrier at its band's edge. Tunnelling or a crossing off the line can make a real activation energy far lower, and a repulsive centre's field adds to it. Marcus's is (released − λ)²/4λ, for the mean relaxation energy λ, where the two are within twofold. A capture is inverted if it releases more than the final charge's relaxation energy. Light's energies are vertical ones, between the level and that band's edge. They're given where they lie in the gap and both charges keep the carrier on the defect, and don't show that it glows. A width is at half height, for a Gaussian. It takes one vibration along the line for all those in the cell, and so is narrower than they would give wherever soft and stiff ones both take part. A cross-section is for direct capture by many phonons alone, into one final structure, and is the coefficient over √(3kT/m), with the density-of-states mass. It leaves out capture through excited or hydrogen-like states, other vibrations, Auger capture and light, so a real one can be far larger. The carrier is taken to be in its band, though many oxides trap holes by themselves. A host's atom between the sites, with an empty site beside it, has sometimes just swung aside by about 1 Å, with its bonds whole. A small v is a vacancy.", "notes_with_values_in_HSE06_unless_they_name_another_method": ["In this host HSE06 traps a hole with no defect, about 0.11 eV from its band's edge. So a defect binds one only by as much as its level is deeper than that.", "Some of these results are doubtful; see the notes after them."], "band_gap_eV": {"HSE06": 5.72, "DD-r²SCAN": 6.58, "HISS": 6.58, "r²SCAN": 4.59}, "level_above_valence_band_eV": {"HSE06": 0.94, "DD-r²SCAN": 1.22, "HISS": 1.46, "r²SCAN": 0.02}, "distance_between_the_minima_u½Å": {"HSE06": 4.9, "DD-r²SCAN": 4.92, "HISS": 5.22, "r²SCAN": 4.55}, "longest_move_of_an_atom_Å": {"HSE06": 0.52, "DD-r²SCAN": 0.52, "HISS": 0.55, "r²SCAN": 0.5}, "part_of_each_relaxation_energy_from_ions_beyond_the_cell_eV": 0.28, "states": [{"charge": 2, "net_spin_μB": 0, "structure_in_HSE06": "One O lies between the sites, with 2 O at 1.42 to 1.44 Å and 2 Hf at 2.27 to 2.61 Å. One Sn lies on a 7-fold site of Hf, with 7 O at 2.02 to 2.47 Å. Those two atoms are 3.06 Å apart.", "relaxation_energy_eV": {"HSE06": 1.62, "DD-r²SCAN": 1.72, "HISS": 2.23, "r²SCAN": 0.73}, "phonon_energy_meV": {"HSE06": 48, "DD-r²SCAN": 49, "HISS": 56, "r²SCAN": 36}, "Huang_Rhys_factor": {"HSE06": 31.0, "DD-r²SCAN": 33.0, "HISS": 38.0, "r²SCAN": 16.0}}, {"charge": 1, "net_spin_μB": 1, "structure_in_HSE06": "One O lies between the sites, with 1 O at 1.35 Å and 2 Hf at 2.16 to 2.56 Å. One Sn lies on a 7-fold site of Hf, with 7 O at 2.03 to 2.40 Å. Those two atoms are 2.83 Å apart.", "relaxation_energy_eV": {"HSE06": 4.03, "DD-r²SCAN": 4.16, "HISS": 4.61, "r²SCAN": 3.35}, "phonon_energy_meV": {"HSE06": 27, "DD-r²SCAN": 27, "HISS": 28, "r²SCAN": 27}, "Huang_Rhys_factor": {"HSE06": 140.0, "DD-r²SCAN": 150.0, "HISS": 160.0, "r²SCAN": 120.0}}], "electron_capture": {"reaction": "Sn_Hf–O_i(+2) + e⁻ → Sn_Hf–O_i(+1)", "centre": "attractive", "energy_released_eV": {"HSE06": 4.78, "DD-r²SCAN": 5.36, "HISS": 5.12, "r²SCAN": 4.57}, "barrier_rests_on_an_extended_curve_in": "HSE06, DD-r²SCAN, HISS and r²SCAN", "barrier_on_the_curves_eV": {"HSE06": 0.07, "HISS": "0.0 to 0.5, by where the extension begins"}, "emitted_light_eV": {"HSE06": 0.75, "DD-r²SCAN": 1.21, "HISS": 0.5, "r²SCAN": 1.22}, "its_width_at_0_K_eV": {"DD-r²SCAN": 0.87, "r²SCAN": 0.91}, "doubts_on_the_cross_section": "In HSE06, DD-r²SCAN and r²SCAN the curves cross close to the minimum at which the coupling was taken, where a coupling that is linear in the move vanishes, so the cross-section may be off tenfold or more, mostly by being too small.", "direct_multiphonon_cross_section_at_300_K_cm²": {"HSE06": 2.4e-14, "DD-r²SCAN": 5.3e-15, "r²SCAN": 1.1e-14}, "its_range_among_the_hybrids_in_decades": 0.7, "in_HSE06": {"coupling_eV_per_u½Å": 0.16, "coupling_taken_at": "Sn_Hf–O_i(+2)", "Sommerfeld_factor_at_300_K": 21.0, "coefficient_at_300_K_cm³_per_s": 2.2e-07, "cross_section_cm²": {"150 K": 3.4e-14, "450 K": 2.2e-14}, "its_activation_energy_near_300_K_eV": -0.01}}, "hole_capture": {"reaction": "Sn_Hf–O_i(+1) + h⁺ → Sn_Hf–O_i(+2)", "centre": "repulsive", "energy_released_eV": {"HSE06": 0.94, "DD-r²SCAN": 1.22, "HISS": 1.46, "r²SCAN": 0.02}, "absorbed_light_that_frees_the_carrier_eV": {"HSE06": 4.97, "DD-r²SCAN": 5.37, "HISS": 6.07, "r²SCAN": 3.37}, "direct_multiphonon_cross_section_at_300_K_cm²": {"HSE06": 9e-20, "DD-r²SCAN": 2.2e-18, "HISS": 9e-20, "r²SCAN": 1.3e-22}, "its_range_among_the_hybrids_in_decades": 1.4, "in_HSE06": {"coupling_eV_per_u½Å": 0.02, "coupling_taken_at": "Sn_Hf–O_i(+2)", "Sommerfeld_factor_at_300_K": 0.0014, "coefficient_at_300_K_cm³_per_s": 5.9e-13, "cross_section_cm²": {"150 K": 3.7e-22, "450 K": 1.1e-18}, "its_activation_energy_near_300_K_eV": 0.18}}, "agreement_between_methods": {"the_level_lies": {"in the gap's lower half": "HSE06, DD-r²SCAN, HISS and r²SCAN"}, "the_lower_barrier_on_the_curves_is": {"the electron's": "HSE06 and r²SCAN", "the hole's": "DD-r²SCAN"}, "the_electron's_capture_is": {"inverted": "HSE06, DD-r²SCAN, HISS and r²SCAN"}, "the_hole's_capture_is": {"not inverted": "HSE06, DD-r²SCAN, HISS and r²SCAN"}, "range_of_λ_among_the_hybrids_as_percent_of_its_mean": 19}, "atoms_in_HSE06": {"orbital_that_takes_the_carrier": "By Löwdin's projections at x = 0.4 and one k-point, which can make like atoms differ, it has 39% on O1 (mostly p), 36% on O3 (mostly p) and 8% on O2 (mostly p), and 1% on the half of the atoms that is furthest from the defect.", "bonds_and_near_distances_that_change_most_Å_from_+2_to_+1": ["O3–O1 1.441 → 2.193", "Hf3–O3 2.285 → 2.064", "Hf4–O3 2.333 → 2.130", "O12–Hf3 2.083 → 2.212", "Hf1–O7 2.159 → 2.270", "Hf1–O1 2.274 → 2.165"], "columns": "atom | place at x = 0, in Å from the defect's middle | move to x = 1, in Å | moments at x = 0 and 1, in μB | Bader charges likewise", "nearest_atoms": ["O1 | -0.64 -1.13 -0.82 | 0.08 0.21 0.14 | 0.00 0.52 | -0.15 -0.32", "Sn1 | 0.64 1.13 0.82 | 0.01 0.03 0.02 | 0.00 0.01 | 2.61 2.61", "O2 | -0.31 0.18 -1.26 | 0.02 0.12 0.05 | 0.00 0.17 | -0.68 -0.63", "O3 | -0.66 -2.01 -1.96 | 0.12 -0.38 -0.34 | 0.00 0.18 | -0.72 -1.25", "O4 | -0.54 -0.38 1.50 | -0.01 0.06 0.06 | 0.00 0.07 | -1.32 -1.30", "O5 | -1.08 2.12 0.38 | 0.00 0.03 0.02 | 0.00 0.01 | -1.34 -1.34", "O6 | 1.28 2.50 2.18 | 0.01 0.03 0.00 | 0.00 0.00 | -1.38 -1.38", "O7 | 2.08 -0.04 -0.25 | -0.04 -0.02 0.03 | 0.00 0.00 | -1.38 -1.38", "O8 | 1.67 2.56 -0.42 | 0.00 0.00 0.00 | 0.00 0.00 | -1.39 -1.39", "O9 | 1.79 0.00 2.40 | 0.01 0.01 0.02 | 0.00 0.00 | -1.39 -1.39", "Hf1 | 1.35 -1.16 -1.94 | -0.17 -0.10 0.00 | 0.00 0.00 | 2.75 2.76", "O10 | -1.13 -3.12 0.51 | 0.05 0.06 -0.04 | 0.00 0.00 | -1.34 -1.35", "Hf2 | -2.25 -1.52 1.19 | 0.03 0.02 -0.02 | 0.00 0.00 | 2.79 2.79", "O11 | -2.94 -0.04 -0.22 | -0.02 0.02 0.01 | 0.00 0.00 | -1.40 -1.40", "Hf3 | -1.92 -3.82 -1.35 | 0.08 0.09 -0.06 | 0.00 0.00 | 2.77 2.78", "Hf4 | -1.42 -1.47 -4.10 | 0.02 -0.09 0.03 | 0.00 0.00 | 2.77 2.77", "O12 | -2.92 -5.25 -0.22 | 0.00 0.00 0.00 | 0.00 0.00 | -1.39 -1.41"]}, "curves_in_HSE06": {"columns": "x | Q in u½Å | the cell's energy in eV above its own minimum, of Sn_Hf–O_i(+2) | of Sn_Hf–O_i(+1). Brackets mark a point that the curve leaves out, as one charge's electrons are changing their state there or before it, and a dash one that wasn't obtained.", "points": ["-0.45 | -2.19 | 2.669 | –", "-0.36 | -1.75 | 1.451 | –", "-0.26 | -1.25 | 0.621 | –", "-0.20 | -0.96 | 0.332 | (4.447)", "0.00 | 0.00 | 0.000 | 3.750", "0.20 | 0.98 | 0.176 | 2.153", "0.40 | 1.96 | 0.497 | 1.019", "0.60 | 2.94 | 0.805 | 0.389", "0.80 | 3.92 | 1.076 | 0.087", "1.00 | 4.90 | 1.335 | 0.000", "1.25 | 6.12 | (1.689) | 0.121", "1.56 | 7.62 | (2.262) | 0.597", "1.85 | 9.08 | (3.059) | 1.399", "2.16 | 10.61 | – | 2.600"]}, "host_crystal": {"primitive_cell_Å": ["5.1136 0.0000 -0.0068", "0.0000 5.1816 0.0000", "-0.8647 0.0000 5.2237"], "supercell_matrix": [[-1, 2, -1], [1, 2, 1], [2, -1, -1]], "nearest_image_Å": 12.4, "means_over_directions_in_r²SCAN": {"optical_permittivity": 4.55, "static_permittivity": 17.6, "mean_longitudinal_optical_phonon_meV": 83}, "masses_of_one_band_and_valley_in_HSE06": {"electron": {"density_of_states": 1.6, "harmonic_mean": 1.3}, "hole": {"density_of_states": 3.1, "harmonic_mean": 2.7}}}, "notes_on_the_results": {"notes_with_values_in_HSE06_unless_they_name_another_method": ["At the other charge's structure Sn_Hf–O_i(+2) has a lower electronic state than the one whose values are given: by 0.19 eV in HSE06 (net spin 0 μB), 0.26 eV in DD-r²SCAN (net spin 2 μB), 0.33 eV in HISS (net spin 0 μB) and 0.15 eV in r²SCAN (net spin 0 μB).", "In HISS the carrier changes its orbital on the defect between the minima. The curves keep to one orbital, so barriers beyond that change are less sure.", "In r²SCAN the relaxation energy of Sn_Hf–O_i(+2) is from a calculated point that the curves leave out, where the carrier has partly spread. The extended curve passes above it, at 0.81 eV, since the spreading lowers that point and the extension can overshoot."]}, "run_times": ["HSE06 relaxation and search for lower electronic states in our DFT code, 3 runs (145 atoms): 30 to 36 s each on one H100.", "HSE06 in our DFT code: both charges' relaxations, the points of both curves, and the searches for lower electronic states (145 atoms): 262 s on one H100.", "HSE06 relaxation of the perfect supercell, and band edges in the primitive cell, in our DFT code (144 atoms): 19 s on one H200.", "HSE06 electron–phonon couplings with the band edges in our DFT code (145 atoms): 81 s on one H100.", "DD-r²SCAN in our DFT code: both charges' relaxations, the points of both curves, and the searches for lower electronic states (145 atoms): 355 s on one H100.", "DD-r²SCAN relaxation of the perfect supercell, and band edges in the primitive cell, in our DFT code (144 atoms): 17 s on one H200.", "HISS in our DFT code: both charges' relaxations, the points of both curves, and the searches for lower electronic states (145 atoms): 379 s on one H100.", "HISS relaxation of the perfect supercell, and band edges in the primitive cell, in our DFT code (144 atoms): 49 s on one H200.", "r²SCAN in our DFT code: both charges' relaxations, the points of both curves, and the searches for lower electronic states (145 atoms): 1,469 s on 32 vCPUs (AMD EPYC 9755).", "r²SCAN relaxation of the perfect supercell, and band edges in the primitive cell, in our DFT code (144 atoms): 20 s on 32 vCPUs (AMD EPYC)."]}